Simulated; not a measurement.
{"formula": "Sr2MgAsP", "space_group": "Cmc2_1", "property": "large polarons", "method": {"name": "r²SCAN+rVV10, by Fröhlich's model and Feynman's solution of it, from the band masses, the Born charges and the vibrations at Γ, with the response to a field in r²SCAN", "program": "dft", "known_error": "In our tests on six simple semiconductors and halides, the electrons' coupling lay within 20% of the value that follows from measurements in five (listed by Devreese, arXiv:cond-mat/0004497) and was half of it in CuCl (whose measured phonon we took from memory), and holes, edges of d or f bands and compounds of Pb, Bi or Po weren't tested."}, "notes": ["Spin–orbit coupling is left out. Where an edge is made of the levels of As, other than s levels, it can change that carrier's mass severalfold, and the other values change with the mass.", "Masses are in electron masses, at the polar phonons' energy from each band edge, and α is the Fröhlich coupling. The model leaves out short-range forces, which can trap a carrier whatever its α.", "Here k is in the reciprocal vectors of the cell that is given.", "The remaining notes are on the crystal's structure and ground state.", "The gap in r²SCAN+rVV10 is typically 20 to 30% too narrow, by our tests."], "caution": "Some of these results are doubtful; see the notes after them.", "structure": {"cell": {"a": 4.363, "b": 16.485, "c": 7.674}, "sites": [["Sr", "4a", 0, 0.0396, 0], ["Sr", "4a", 0, 0.2067, 0.3433], ["Mg", "4a", 0, 0.4039, 0.1506], ["As", "4a", 0, 0.4388, 0.7984], ["P", "4a", 0, 0.1701, 0.7307]], "relaxed_in": "r²SCAN+rVV10", "starting_structure": "a calculated one from the Open Quantum Materials Database"}, "values": {"electron_frohlich_coupling": 0.964, "electron_polaron_binding_meV": 29, "electron_polaron_mass_m_e": 0.47, "hole_frohlich_coupling": 1.22, "hole_polaron_binding_meV": 37, "hole_polaron_mass_m_e": 0.78, "mean_longitudinal_polar_phonon_meV": 30}, "ground_state": {"method": "r²SCAN+rVV10", "program": "dft", "energy_above_hull_meV_per_atom": 0, "magnetic_order": "none"}, "notes_on_the_results": {"notes": ["ε∞ is 7.16 and ε₀ is 13.5, and 1/ε∞ − 1/ε₀, as a mean over directions, is 0.0659. The longitudinal polar modes that screen most lie between 20 and 43 meV.", "Electrons, at the zone-boundary point k = (0, 1, 0): the conductivity mass is 0.38, and α uses ⟨√m⟩² = 0.45. Summed over the polar modes, α is 0.96, and with a mean phonon of 30 meV the length √(ħ/2mω) is 16.8 Å. The polaron is bound by 29.2 meV, and its mass is 0.47. With the band's anisotropy, the coupling is taken to add to the polaron's mass as α = 1.17 would in a round band. By direction and band, the masses run from about 0.18 to 0.93 or more, so one mass stands for them only roughly.", "Holes, at Γ: the conductivity mass is 0.59, and α uses ⟨√m⟩² = 0.73. Summed over the polar modes, α is 1.22, and with a mean phonon of 30 meV the length √(ħ/2mω) is 13.2 Å. The polaron is bound by 37.0 meV, and its mass is 0.78. With the band's anisotropy, the coupling is taken to add to the polaron's mass as α = 1.57 would in a round band. By direction and band, the masses run from about 0.25 to 1.6 or more, so one mass stands for them only roughly.", "With so narrow a calculated gap, ε∞ and a light band's mass can be far off, and the polarons' values with them."]}, "run_times": {"this_property": ["r²SCAN+rVV10 finite-difference Γ-point phonons with their ground state (10 atoms, 48 k-points): 69 s on 16 vCPUs (AMD EPYC).", "r²SCAN DFPT permittivity and Born charges with their ground state (10 atoms, 48 k-points, 162-point k-mesh for the density and further k-points of its own for the field's response): 62 s on 16 vCPUs (AMD EPYC).", "r²SCAN+rVV10 single point with band energies, 2 runs (10 atoms, 40 k-points, bands at 56 k-points): 8 to 11 s each on 16 vCPUs (AMD EPYC).", "Together these used 40 vCPU-minutes."]}}